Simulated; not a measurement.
{"formula": "ScZr2AlN", "space_group": "P4/mmm", "property": "Bader charges", "method": {"name": "r²SCAN, with Bader's analysis of the density", "program": "our DFT code", "known_error": "In our tests on over 100 crystals, our DFT code's and VASP's mean charges of an element differed by 0.01 e in the median, and by about 0.3 e at most, in perchlorates, where our DFT code's match a calculation with all the electrons."}, "notes": ["A Bader charge is not an oxidation state: in a salt it's usually smaller, and in an alloy it also counts how the atoms share the space.", "Our own script averages the atoms' charges, and gives any maximum of the density on a bond between two like atoms of a non-metal or metalloid to those atoms.", "Electrons between the atoms, as in an electride, count as an atom's unless the density has a maximum there."], "structure": {"cell": {"a": 4.464, "c": 4.362}, "sites": [["Sc", "1a", 0, 0, 0], ["Zr", "2e", 0, 0.5, 0.5], ["Al", "1c", 0.5, 0.5, 0], ["N", "1b", 0, 0, 0.5]], "relaxed_in": "r²SCAN", "starting_structure": "a calculated one from the Alexandria database"}, "values": {"mean_charges_e": {"Sc": 1.43, "Zr": 1.14, "Al": -1.63, "N": -2.08}, "mean_basin_volumes_Å3": {"Sc": 11.4, "Zr": 17.1, "Al": 28.6, "N": 12.7}}, "ground_state": {"method": "r²SCAN", "program": "our DFT code", "energy_above_hull_meV_per_atom": 80, "magnetic_order": "none"}, "run_times": {"this_property": ["Our DFT code, r²SCAN single point with Bader charges (5 atoms, 1,008 k-points): 12 s on 4 vCPUs (AMD EPYC)."]}}